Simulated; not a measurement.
{"formula": "Fe(SeO3)F", "space_group": "P2_1/c", "property": "lattice thermal conductivity", "of": {"temperature_K": 600}, "method": {"name": "the phonons' Boltzmann equation with three-phonon, four-phonon and isotope scattering but none by spins, and wave-like tunnelling between branches, on forces from r²SCAN+U", "program": "The DFT code, phono3py 4.13 and FourPhonon 1.3, with our own scripts for the force constants", "known_error": "In our test of r²SCAN near 300 K on 7 crystals with such strongly damped phonons, it was typically a factor of 1.4 from the measured value, and mostly too low. None of those was a metal or a magnet, or held hydrogen."}, "notes": ["The conductivity is a mean over directions, for the perfect lattice as it is at 0 K, whether or not that survives to this temperature.", "The force constants were fitted to the forces in 36 randomly displaced supercells, with Born charges found by perturbation theory with PBEsol+U, on the crystal as relaxed in that, with a U of 3.5 eV on Fe.", "The forces are those of the antiferromagnetic state that was calculated, at 0 K. Heat that the spins carry is left out, and so is their scattering of phonons. That scattering would lower the lattice's part, above all where the spins are disordered. In our test at 300 K, MnF₂, MnO and MnTe, and NiO and Fe₂O₃ with a U, came out at 0.7 to 1.4 times their measured conductivities, but Cr₂O₃ at 3.4 times.", "The strongest bonds set the cubic forces' share, which says little of a loosely held atom.", "The carriers' medians are weighted by the heat that each mode carries, and that of the free path needn't be the product of the other two. These medians follow whichever modes still carry the heat, so more scattering can raise them.", "Branches are counted from the lowest at each wavevector.", "The phonons' mesh has 243 wavevectors, and a listed mode's share of the heat is that of all its equivalent wavevectors together. The modes nearest Γ also stand for the longer waves that the mesh misses, so their shares, and those of the lowest frequencies, depend on the mesh. The four-phonon rates are sampled at random, so the lifetime and share of a mode that is scattered mostly that way can be far off.", "Tunnelling between branches is in the conductivity, and is left out of the shares of the heat and of the medians.", "The grains' walls are taken to scatter every phonon. The values by axis within one grain have the bulk crystal's tunnelling.", "An element's sites are numbered in the order in which the structure lists them.", "The heat capacity and the diffusivity too are the vibrations' alone.", "Wavevectors q are in the reciprocal axes of the conventional cell.", "The remaining notes are on the crystal's structure and ground state.", "In our tests on oxides, the gap in r²SCAN with a U missed measured ones by 0.5 eV on average, and was about as often too wide as too narrow.", "r²SCAN+U can choose the wrong magnetic order, or give one to a crystal that really has none."], "caution": "Some of these results are doubtful; see the notes after them.", "structure": {"cell": {"a": 5.009, "b": 5.191, "c": 12.386, "beta": 105.5}, "sites": [["Fe", "4e", 0.1179, 0.2456, 0.0727], ["Se", "4e", 0.3184, 0.1437, 0.335], ["O", "4e", 0.0897, 0.0774, 0.21], ["O", "4e", 0.1127, 0.0612, 0.4243], ["O", "4e", 0.4823, 0.1255, 0.6522], ["F", "4e", 0.2371, 0.5644, 0.5075]], "relaxed_in": "r²SCAN+U (U = 2.5 eV on Fe)", "starting_structure": "a measured one from the Crystallography Open Database"}, "values": {"conductivity_W_per_m_K": 2.4, "conductivity_by_axis_W_per_m_K": {"a": 2.3, "b": 2.0, "c": 3.0}, "isotopically_pure_conductivity_W_per_m_K": 2.5, "conductivity_in_100_nm_grains_W_per_m_K": 2.0, "conductivity_by_axis_within_one_100_nm_grain_W_per_m_K": {"a": 1.9, "b": 1.6, "c": 2.5}, "frequency_below_which_heat_is_carried_in_100_nm_grains_cm-1": {"50%": 62, "90%": 270}, "percent_of_heat_by_the_lowest_three_branches_in_100_nm_grains": 52, "lattice_thermal_diffusivity_mm2_per_s": 0.82, "isochoric_heat_capacity_MJ_per_m3_K": 2.97, "heat_carriers": {"median_free_path_nm": 20, "median_speed_km_per_s": 2.6, "median_lifetime_ps": 5.7, "percent_of_heat_capacity_that_carries_half_the_heat": 0.49}, "frequency_below_which_heat_is_carried_cm-1": {"50%": 52, "90%": 217}, "percent_of_heat_by_frequency_cm-1": {"0 to 50": 49, "50 to 100": 30, "100 to 150": 6, "150 to 200": 4, "200 to 250": 3, "250 to 300": 2, "300 to 350": 1, "350 to 400": 0, "400 to 450": 0, "over 450": 5}, "percent_of_heat_by_branch": {"1": 23, "2": 24, "3": 13, "4": 6, "5": 12, "6": 1, "7 to 72": 21}, "modes_that_carry_the_most_heat": [{"branch": 3, "at": "q = (0, 1/9, 0)", "equivalent_wavevectors": 2, "frequency_cm-1": 33, "speed_km_per_s": 4.2, "lifetime_ps": 24, "percent_of_heat": 4.1}, {"branch": 2, "at": "q = (1/9, 0, −1/3)", "equivalent_wavevectors": 2, "frequency_cm-1": 32, "speed_km_per_s": 2.9, "lifetime_ps": 31, "percent_of_heat": 3.2}, {"branch": 5, "at": "q = (0, 1/9, 1/3)", "equivalent_wavevectors": 4, "frequency_cm-1": 70, "speed_km_per_s": 5.5, "lifetime_ps": 5.2, "percent_of_heat": 3.1}, {"branch": 5, "at": "q = (0, 0, 1/3)", "equivalent_wavevectors": 2, "frequency_cm-1": 63, "speed_km_per_s": 6.3, "lifetime_ps": 5.8, "percent_of_heat": 3.0}, {"branch": 3, "at": "q = (1/9, 0, 0)", "equivalent_wavevectors": 2, "frequency_cm-1": 34, "speed_km_per_s": 4.4, "lifetime_ps": 15, "percent_of_heat": 2.9}, {"branch": 2, "at": "q = (1/9, 0, 0)", "equivalent_wavevectors": 2, "frequency_cm-1": 22, "speed_km_per_s": 2.9, "lifetime_ps": 31, "percent_of_heat": 2.5}, {"branch": 2, "at": "q = (1/9, 1/9, 0)", "equivalent_wavevectors": 4, "frequency_cm-1": 30, "speed_km_per_s": 2.7, "lifetime_ps": 20, "percent_of_heat": 2.5}, {"branch": 2, "at": "q = (0, 0, 1/3)", "equivalent_wavevectors": 2, "frequency_cm-1": 29, "speed_km_per_s": 3.0, "lifetime_ps": 21, "percent_of_heat": 2.5}], "heat_capacity_weighted_anharmonic_linewidth_percent_of_frequency": 4.8, "cubic_forces_at_classical_thermal_displacements_percent_of_harmonic": 23, "four_phonon_percent_of_heat_carrying_phonons_scattering": 19, "tunnelling_percent_of_conductivity": 24}, "ground_state": {"method": "r²SCAN+U", "program": "dft", "energy_above_hull_meV_per_atom": 0, "magnetic_order": "antiferromagnetic"}, "notes_on_the_results": {"notes": ["The conductivity would be 19% higher without four-phonon scattering, and unchanged in the relaxation-time approximation.", "Our own correction for the longest sound waves, which phono3py's mesh samples poorly, gives 14% of the conductivity.", "Tunnelling isn't calculated again for the mean values without four-phonon scattering, with one isotope of each element and in grains, but is held at 0.59 W/(m K).", "By the fitted force constants, the lowest optical mode at Γ is 63 cm⁻¹, moving the atoms mostly along b, with 38% of its kinetic energy on Se, 30% on Fe, 21% on O (13% on O3) and 11% on F; and the lowest mode of the waves that double the cell, at q = (0, 0, 1/2), is 41 cm⁻¹, moving the atoms mostly along b, with 40% of its kinetic energy on Se, 28% on Fe and 23% on O.", "At 600 K its phonons are strongly damped. Heat then also shifts their frequencies, which is left out, and can change the value by a third or more.", "A separate calculation of its harmonic spectrum, by frozen waves, found no imaginary mode at its own wavevectors."]}, "run_times": {"this_property": ["Drawing of randomly displaced supercells: 4 s on 4 vCPUs (AMD EPYC).", "r²SCAN+U single point, 40 runs (spin-polarised): from 35 s (144 atoms, 2 k-points) to 3.8 min (240 atoms, 4 k-points) on 16 vCPUs, summing to 66 min.", "PBEsol+U single point, 2 runs (48 atoms, spin-polarised): 16 s (18 k-points) and 39 s (60 k-points) on 16 vCPUs (AMD EPYC).", "PBEsol+U relaxation (48 atoms, 18 k-points, spin-polarised, 7 steps): 36 s on 16 vCPUs (AMD EPYC).", "PBEsol+U single point with band energies, 2 runs (48 atoms, 60 k-points, spin-polarised): 51 s (bands at 24 k-points) and 59 s (bands at 56 k-points) on 16 vCPUs (AMD EPYC).", "PBEsol+U DFPT permittivity and Born charges with their ground state (48 atoms, 30 k-points, 48-point k-mesh for the field's response in a reduced basis, spin-polarised): 12 min on 32 vCPUs (AMD EPYC).", "phono3py and FourPhonon, phonon Boltzmann transport with three-phonon scattering and randomly sampled four-phonon processes, after a fit of force constants to given forces (24 atoms, 243 three-phonon q-points): 6.3 min on 16 vCPUs (AMD EPYC).", "Together these used 27 vCPU-hours."]}}